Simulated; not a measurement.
{"formula": "CoPdP", "space_group": "P4/nmm", "property": "surface energy and work function", "of": {"face": "(1 0 0)", "termination": "half a plane of CoPdP, with CoPdP at 1.79 Å beneath it as cut"}, "method": {"name": "r²SCAN on a slab", "program": "dft", "known_error": "In our r²SCAN tests, work functions were 0.2 eV too low on average and up to 0.7 (37 faces of 16 crystals), and five elements' mean surface energies within 21% of measurement; compounds' are untested."}, "notes": ["The slab has no spin, so any moment that Co would take up at the face is left out.", "The surface stress is rough: in our test on one face of a metal, it went from 0.8 to 1.9 N/m with the mesh and the thickness.", "The cut leaves half of one plane on each side, and a face that ends in a whole plane can have very different values.", "The slab is bare and stoichiometric. A learned potential (PET-OMat) chose its cut and starting positions, from which r²SCAN relaxed it. A reconstruction may have been missed, and no other thickness was tried."], "values": {"surface_energy_J_per_m2": 1.77, "work_function_eV": 4.69, "tensile_surface_stress_averaged_over_directions_N_per_m": 1.3, "outer_atoms_move_out_from_slab_middle_A": {"Co": -0.13, "Pd": -0.41, "P": -0.06}}, "structure": {"origin_choice": 2, "cell": {"a": 3.584, "c": 5.801}, "sites": [["Co", "2a", 0.75, 0.25, 0], ["Pd", "2c", 0.25, 0.25, 0.3808], ["P", "2c", 0.25, 0.25, 0.7806]], "relaxed_in": "r²SCAN", "starting_structure": "a calculated one from the Materials Project", "slab": {"atoms": 48, "thickness_A": 14.3, "surface_cell": {"a": 3.58, "b": 11.6, "gamma": 90.0}}}, "ground_state": {"method": "r²SCAN", "program": "dft", "energy_above_hull_meV_per_atom": 0, "magnetic_order": "none"}, "notes_on_the_results": {"notes": ["The cut breaks 19.2 Co–Pd (2.84 Å), 19.2 Pd–P (2.70 Å), 9.6 Co–Co (2.53 Å), 9.6 Co–P (2.20 Å) and 9.6 Pd–Pd (2.89 Å) bonds per nm², for the two new faces together.", "Another cut of this face gives 1.75 J/m²."]}, "run_times": {"this_property": ["The learned potential PET-OMat, first guess at the structure, which DFT may not use (6 atoms): 11 s on 4 vCPUs (AMD EPYC).", "The learned potential PET-OMat, screening and relaxations of candidate slabs, 3 runs (at most 112 atoms): from 40 s (1 face) to 1.8 min (12 faces) on 16 vCPUs, summing to 3.1 min.", "r²SCAN relaxation in a fixed cell, 4 runs (cell with vacuum): from 15 s (18 atoms, 121 k-points, 4 steps) to 2.0 min (48 atoms, 44 k-points, 5 steps) on 16 vCPUs (AMD EPYC), summing to 3.6 min.", "r²SCAN single point, 5 runs: from 13 s (18 atoms, 256 k-points, cell with vacuum) to 2.2 min (48 atoms, 80 k-points, cell with vacuum) on 16 vCPUs, summing to 4.0 min.", "r²SCAN single point, 3 runs (6 atoms): from 19 s (3,072 k-points) to 48 s (2,816 k-points) on 4 vCPUs (AMD EPYC), summing to 98 s.", "Together these used 3.0 vCPU-hours.", "These runs were for 4 cuts of its faces together."]}}